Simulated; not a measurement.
{"material": "amorphous Ge₁₃Sb₁₁Te₇₆", "family": "selector and phase-change alloys", "design": {"base": "Te", "second": "Ge", "second_percent": 13, "third": "Sb", "third_percent": 11, "fourth": null, "fourth_percent": 0}, "nominal_atomic_percent": {"Ge": 13.0, "Sb": 11.0, "Te": 76.0}, "method": "One cell of this glass, which learned potentials quenched from the melt and DFT then relaxed. One cell's values scatter about the glass's. The melts were cooled under a load, which was chosen to bring six trial glasses near their measured densities. So fast a quench leaves more disorder than a real glass has, and the composition may really crystallise or unmix. VASP then calculated the cells in r²SCAN+rVV10 at one k-point, without spin. A cell counts as relaxed if no force is over 0.15 eV/Å. A learned potential proposes how the ions follow a strain or a field, and directions in which it slides are pinned. That can leave one cell's modulus a fifth too high. The moduli are Voigt's averages, an upper bound. Neighbours are counted within 0.4 Å of the sum of their covalent radii but not across four-membered rings, and their means are over the atoms. The mean bond length averages each kind of bond's median. The formation energy is from the elements' crystals and molecules, whose runs had their own cutoff and k-meshes, with no correction. The electrons' responses are plain r²SCAN's. The spectrum is of independent electrons on a finer mesh, with the empty bands raised by HSE06's shift. Tauc's line is fitted where α is 100,000 to 400,000 per cm. The index is at 1550 nm, from that spectrum alone. The index leaves out the defects' absorption, below the Tauc gap or under 0.25 eV in r²SCAN. A nearly gapless cell's index can be a fifth from the others'.", "check_against_measurements": {"summary": "Against measurements on chalcogenide films and glasses, this method's mean error, and its root-mean-square error in a change, were: density 3% low and 4% (32 cases, and 1 with no value); Young's modulus 14% low and 20% (32 cases); index 7% high and 11% (18 cases); dielectric constant κ 4% high and 24% (8 cases, and 2 with no value); Tauc gap 22% low and 29% (27 cases). Over amorphous materials of all sorts, they were 1% high and 2% for 50 bond lengths, and 1% high and 13% for 53 coordination numbers. Between like materials the Tauc gap did no better than predicting no change. There were too few cases to judge dielectric constant κ. No formation energy or thermal conductivity was compared.", "properties": {"density": {"bar": "met", "least_change_taken_as_resolved": "10%"}, "Young's modulus": {"bar": "missed, with an error in a change of 20%, against a bar of 13% and 44% for predicting no change", "least_change_taken_as_resolved": "22%"}, "refractive index": {"bar": "missed, with an error in a change of 11%, against a bar of 3.5% and 22% for predicting no change", "least_change_taken_as_resolved": "13%"}, "mean bond length": {"bar": "missed, with an error in a change of 2.7% among films, against a bar of 2% and 22% for predicting no change", "least_change_taken_as_resolved": "4%"}, "mean coordination number": {"bar": "missed, with an error in a change of 13% (15% among films), against a bar of 10% and 69% for predicting no change", "least_change_taken_as_resolved": "17%"}}, "failed": {"Tauc gap, between like materials": "an error in a change of 29%, against a bar of 9% and 24% for predicting no change"}}, "atoms_in_the_cell": {"Ge": 13, "Sb": 12, "Te": 77}, "density_g_per_cm3": 5.579, "youngs_modulus_gpa": 21.714, "mean_coordination": 2.549, "mean_bond_length_angstrom": 2.781, "formation_energy_ev_per_atom": 0.056, "refractive_index": 4.957, "tauc_gap_ev": 0.462, "bulk_modulus_gpa": 17.762, "shear_modulus_gpa": 8.376, "electronic_dielectric_constant": 19.496, "hse06_gap_between_levels_at_gamma_ev": 0.783, "failures": [], "structure_from_the_learned_potential": {"cubic_cell_side_angstrom": 15.217, "positions_angstrom": {"Ge": [[13.038, 1.944, 7.662], [9.161, 1.331, 2.914], [8.491, 7.613, 11.108], [4.812, 2.525, 10.001], [12.268, 14.555, 5.197], [9.108, 8.797, 8.97], [9.394, 7.606, 1.826], [0.475, 14.491, 0.814], [1.998, 5.391, 13.333], [7.1, 14.735, 11.234], [6.585, 10.9, 11.391], [6.597, 3.99, 4.305], [13.985, 14.857, 12.77]], "Sb": [[3.984, 9.246, 13.228], [5.301, 7.227, 3.269], [10.046, 11.866, 6.804], [5.075, 3.668, 13.621], [0.297, 6.598, 7.065], [0.296, 10.976, 7.007], [10.326, 1.542, 13.882], [12.13, 5.303, 8.381], [1.376, 13.059, 10.465], [10.191, 12.63, 12.306], [14.274, 6.327, 1.338], [14.86, 9.224, 10.386]], "Te": [[9.812, 5.762, 3.572], [3.816, 1.466, 6.232], [3.686, 9.768, 4.687], [0.555, 7.608, 4.342], [2.978, 7.316, 7.677], [8.572, 12.696, 3.888], [9.062, 9.653, 5.352], [6.702, 5.055, 1.939], [5.729, 4.781, 10.951], [4.032, 6.114, 14.786], [2.352, 5.482, 3.927], [1.196, 9.31, 13.038], [0.923, 9.722, 0.994], [8.573, 2.535, 5.172], [14.592, 12.342, 13.152], [14.258, 12.607, 8.906], [8.952, 2.95, 0.866], [4.31, 14.266, 0.682], [6.225, 6.146, 5.736], [1.939, 13.314, 14.249], [12.649, 3.867, 5.942], [9.405, 4.928, 8.914], [11.296, 9.348, 2.611], [8.571, 1.23, 9.926], [7.601, 14.639, 2.11], [3.243, 14.31, 8.687], [4.777, 0.618, 11.813], [14.098, 12.905, 2.184], [12.349, 4.254, 1.125], [12.837, 8.841, 0.272], [2.333, 3.098, 9.353], [11.207, 6.955, 11.249], [0.524, 0.5, 11.057], [10.233, 7.07, 14.599], [2.354, 10.244, 8.821], [6.933, 9.67, 7.684], [8.132, 14.172, 13.556], [4.756, 11.632, 2.948], [4.705, 13.921, 4.694], [11.652, 0.574, 2.972], [3.478, 12.168, 6.821], [5.513, 8.904, 10.095], [10.982, 10.65, 9.145], [8.482, 9.801, 12.805], [9.562, 11.363, 1.181], [5.967, 1.3, 0.322], [1.309, 4.208, 1.714], [2.229, 0.434, 2.337], [11.589, 12.466, 14.792], [0.176, 0.857, 7.514], [9.782, 7.125, 7.06], [0.061, 2.157, 3.318], [11.715, 15.086, 11.496], [12.376, 11.952, 5.244], [0.809, 11.286, 3.347], [3.519, 4.517, 7.286], [14.729, 6.081, 13.742], [7.978, 5.63, 13.807], [7.132, 13.707, 6.084], [15.159, 6.394, 10.292], [7.203, 12.703, 9.609], [4.454, 2.62, 3.776], [14.126, 1.061, 14.973], [13.682, 8.751, 7.594], [2.383, 2.811, 13.353], [4.787, 11.956, 12.914], [3.719, 9.408, 0.896], [14.902, 14.87, 5.081], [12.353, 3.63, 13.634], [7.222, 9.013, 2.007], [6.231, 1.64, 7.963], [11.116, 0.142, 7.361], [12.533, 9.268, 12.074], [8.627, 3.161, 12.209], [2.642, 6.38, 10.969], [12.406, 6.759, 4.043], [13.067, 3.076, 9.98]]}}, "structure_relaxed_by_dft": {"cubic_cell_side_angstrom": 15.383, "positions_angstrom": {"Ge": [[13.158, 2.065, 7.801], [9.303, 1.446, 2.917], [8.956, 7.959, 11.471], [4.774, 2.494, 10.252], [12.357, 14.745, 5.31], [9.1, 8.792, 9.052], [9.321, 7.843, 1.834], [0.605, 14.706, 0.92], [1.965, 5.196, 13.455], [7.196, 14.633, 11.164], [6.78, 10.997, 11.37], [6.58, 4.06, 4.176], [14.203, 15.18, 13.047]], "Sb": [[4.245, 9.257, 13.121], [5.211, 7.4, 3.123], [10.168, 12.005, 7.03], [5.086, 3.806, 14.351], [0.567, 6.867, 6.712], [0.116, 11.38, 7.124], [10.531, 1.314, 14.215], [12.395, 5.448, 8.695], [1.018, 13.114, 10.983], [10.61, 12.649, 12.362], [14.428, 6.171, 1.219], [15.299, 9.232, 10.384]], "Te": [[9.808, 5.906, 3.505], [3.613, 1.223, 7.069], [3.931, 9.923, 4.984], [0.813, 7.684, 4.055], [3.165, 7.829, 7.692], [8.597, 12.837, 3.659], [9.095, 9.84, 5.544], [6.816, 5.277, 1.848], [5.707, 4.565, 11.572], [3.694, 6.287, 15.052], [2.55, 5.365, 3.997], [1.465, 9.643, 12.839], [0.466, 9.634, 0.721], [8.62, 2.736, 5.093], [14.72, 12.637, 13.388], [14.162, 12.654, 9.26], [8.845, 2.913, 0.822], [4.422, 14.254, 0.762], [6.508, 6.376, 5.554], [2.133, 13.334, 14.677], [12.708, 4.077, 6.196], [9.68, 4.958, 9.354], [11.179, 9.517, 2.741], [8.615, 1.285, 10.208], [7.799, 14.929, 2.055], [3.236, 14.423, 8.981], [4.6, 0.077, 11.659], [14.246, 13.189, 2.198], [12.327, 4.269, 1.123], [12.749, 8.916, 15.378], [2.552, 3.195, 8.979], [11.518, 7.184, 11.536], [0.637, 0.501, 11.322], [10.112, 7.042, 14.795], [2.167, 10.473, 8.903], [7.092, 9.747, 7.637], [8.355, 14.081, 13.456], [4.352, 11.477, 2.632], [5.009, 14.201, 5.11], [11.855, 0.846, 3.188], [3.799, 12.272, 6.745], [5.543, 8.896, 10.449], [11.105, 10.526, 9.253], [8.78, 10.185, 12.94], [9.485, 11.432, 1.041], [5.759, 0.699, 14.415], [1.293, 4.208, 1.748], [2.317, 0.577, 2.43], [11.482, 12.87, 15.074], [0.025, 0.793, 7.622], [9.827, 6.927, 7.348], [0.096, 2.127, 3.379], [11.909, 0.009, 11.821], [12.441, 12.116, 5.34], [0.219, 10.955, 3.142], [4.392, 5.29, 7.11], [14.946, 6.038, 13.748], [7.689, 6.566, 13.495], [7.566, 14.115, 6.091], [0.132, 6.433, 10.147], [7.244, 12.696, 9.397], [4.394, 2.717, 4.226], [14.344, 1.139, 15.277], [14.052, 8.886, 7.37], [2.604, 2.667, 13.785], [5.104, 11.97, 13.095], [3.388, 9.533, 0.916], [15.013, 14.966, 5.155], [12.426, 3.47, 13.849], [7.141, 9.261, 2.006], [6.256, 1.747, 8.203], [11.28, 0.183, 7.529], [12.825, 9.398, 12.588], [8.767, 2.808, 12.514], [2.766, 5.876, 10.994], [12.335, 6.999, 3.984], [13.392, 3.142, 10.142]]}}, "run_times": ["melt and quench on a learned NEP in LAMMPS, and an anneal on PET-MAD-S 1.6, 6 runs (97 to 102 atoms): 1,118 to 1,621 s each on 4 vCPUs (AMD EPYC).", "r²SCAN+rVV10 relaxation in VASP, 6 runs (97 to 102 atoms): 801 to 2,684 s each on 16 vCPUs (AMD EPYC, Intel Xeon).", "r²SCAN response to a field in VASP, with no result, 3 runs: 83 to 135 s each on 16 vCPUs (AMD EPYC, Intel Xeon).", "r²SCAN+rVV10 elastic constants in VASP, 6 runs (97 to 102 atoms): 1,393 to 2,421 s each on 16 vCPUs (AMD EPYC, Intel Xeon).", "HSE06 levels in VASP, 4 runs (97 to 102 atoms): 255 to 401 s each on 16 vCPUs (AMD EPYC, Intel Xeon).", "r²SCAN optical spectrum in VASP, 4 runs (97 to 102 atoms): 593 to 1,131 s each on 16 vCPUs (AMD EPYC, Intel Xeon).", "r²SCAN response to a field in VASP (102 atoms): 1,932 s on 16 vCPUs (AMD EPYC).", "r²SCAN+rVV10 force constants in VASP (102 atoms): 466 s on 16 vCPUs (AMD EPYC)."]}